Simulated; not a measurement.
{"material": "Cu(111) on Cu₂O(111) (cuprite structure)", "family": "metal films on oxides and halides", "design": {"metal": "Cu(111)", "substrate": "Cu2O(111)"}, "interface": "Cu(111) on Cu₂O(111) (cuprite structure)", "metal_structure": "fcc", "model": "A clean film on a clean face, at 0 K. It is strained to a common cell with at least six of its atoms to a layer, and never to a smaller one or a multiple of that, even where the two lattices match, so it usually meets the face at many different sites. The work of adhesion is the work to part them, or twice the metal's surface energy if that is less. The contact angle follows from it by the Young–Dupré equation.", "method": "r²SCAN+rVV10 with PAW at 450 eV, in the DFT code. The learned potential PET-MAD searched for the face's reconstruction and the film's placing, and DFT relaxed the lowest that it found, with the ceramic's lower half held and the film's outer layers rigid. There is no dipole correction. Each material's crystal and surface energy, and an insulator's band edges, were calculated once beforehand, and aren't among this design's timed runs.", "check_against_measurements": {"summary": "The work of adhesion was compared with published wetting, mostly read at second hand (Harding 1970, Ogino 1973, Li 1992, Gladkikh 2015, and others). Nearly all is of liquid drops, whose works were divided by 0.78, the median ratio of the liquids' measured tensions to the calculated surface energies. On 46 pairs, changes were 0.73 J/m² off, against 0.84 for predicting none, but changes of substrate alone were no better than predicting none, and Fe, Co and Ni on silica came out about 1 J/m² too low. So the least change is supported only for a change of metal. A single contact angle, fitted to all pairs, does better, at 0.60. Pairs that reacted in the laboratory were left out, though some are allowed here, such as Ti on MgO. The angle was not scored, and the height and the barrier are unchecked. Three pairs that were found later, on Y₂O₃ and BaTiO₃, were missed by 0.4 to 0.6 J/m², and leave those figures nearly as they are. Only 16 of the listed crystals were compared, so the rest are unchecked, as are films of Sb, Bi and compounds.", "properties": {"work of adhesion": {"bar": "missed, with an error in a change of 0.73 J/m² where at most 0.45 was allowed, and 73% of signs right where 80% were needed", "least_change_taken_as_resolved": "0.8 J/m²"}}, "failed": {"a work of adhesion's change between two substrates": "an error in a change of 0.68 J/m², against a bar of 0.45 and 0.60 for predicting no change"}}, "known_limit": "The work to part is the strained film's, while the metal's surface energy is the unstrained one. The contact angle, the cap on the work of adhesion and any interface energy therefore mix the two, and may be biased where the strain changes the film's area by over 5%, as it does in this cell. The size of that bias wasn't calculated.", "warnings": ["A barrier below about 1 eV may be no barrier at all, since r²SCAN's Fermi level stops near its own conduction edge, which lies up to 0.8 eV below HSE06's."], "work_of_adhesion_J_per_m2": 2.01, "work_to_part_J_per_m2": 2.01, "work_to_part_before_sides_relax_J_per_m2": 2.3, "work_to_part_by_PET_MAD_J_per_m2": 1.77, "contact_angle_degrees": 85, "metal_surface_energy_J_per_m2": 1.85, "ceramic_surface_energy_mean_of_both_faces_J_per_m2": 1.05, "first_layer_above_highest_ceramic_atom_angstrom": 1.67, "first_layer_to_nearest_ceramic_atom": {"Cu–O": {"least_angstrom": 1.99, "mean_angstrom": 2.8}, "Cu–Cu": {"least_angstrom": 2.34, "mean_angstrom": 2.52}}, "in_the_top_angstrom_of_a_cell_of_the_bare_face": "1 O and 4 Cu", "area_angstrom2": 92.9, "film_principal_strains": [0.0285, 0.0285], "angle_as_laid_between_film_shortest_in_plane_bond_and_face_shortest_repeat_degrees": 30.0, "k_mesh": [3, 3, 1], "electron_barrier_with_HSE06_edges_eV": 0.88, "ceramic_HSE06_gap_on_its_mesh_eV": 2.07, "barrier_range_over_the_middle_atoms_eV": 0.41, "barrier_definition": "The bulk's HSE06 conduction edge, lined up on the electrostatic potential at the slab's middle atoms, less the slab's r²SCAN+rVV10 Fermi level. The range is the span of those atoms' line-ups. That span is between single sites of a thin, relaxed slab, and isn't the mean's error. In 173 test designs the innermost atoms alone moved the mean by at most about 0.25 eV.", "bulk_HSE06_and_r2SCAN_edges_seconds_on_16_CPUs": 8, "structure_relaxed_by_PET_MAD": {"cell_angstrom": [[8.971, 5.179, 0.0], [-8.971, 5.179, 0.0], [0.0, 0.0, 27.317]], "elements": ["O", "O", "O", "Cu", "Cu", "Cu", "Cu", "Cu", "Cu", "Cu", "Cu", "Cu", "Cu", "Cu", "Cu", "O", "O", "O", "O", "O", "O", "Cu", "Cu", "Cu", "Cu", "Cu", "Cu", "Cu", "Cu", "Cu", "Cu", "Cu", "Cu", "O", "O", "O", "O", "O", "O", "Cu", "Cu", "Cu", "Cu", "Cu", "Cu", "Cu", "Cu", "Cu", "Cu", "Cu", "Cu", "O", "O", "O", "O", "O", "O", "Cu", "Cu", "Cu", "Cu", "Cu", "Cu", "Cu", "Cu", "Cu", "Cu", "Cu", "Cu", "O", "O", "O", "Cu", "Cu", "Cu", "Cu", "Cu", "Cu", "Cu", "Cu", "Cu", "Cu", "Cu", "Cu", "Cu", "Cu", "Cu", "Cu", "Cu", "Cu", "Cu", "Cu", "Cu", "Cu", "Cu", "Cu", "Cu", "Cu", "Cu", "Cu", "Cu", "Cu", "Cu", "Cu", "Cu", "Cu", "Cu", "Cu", "Cu", "Cu", "Cu", "Cu", "Cu", "Cu", "Cu", "Cu", "Cu", "Cu", "Cu", "Cu", "Cu", "Cu", "Cu", "Cu", "Cu", "Cu", "Cu", "Cu", "Cu", "Cu", "Cu", "Cu", "Cu", "Cu", "Cu", "Cu"], "positions_angstrom": [[-2.546, 5.028, 5.5], [-8.527, 5.028, 5.5], [3.434, 5.028, 5.5], [-4.913, 3.242, 6.388], [-1.922, 8.421, 6.388], [1.068, 3.242, 6.388], [-1.171, 5.974, 6.198], [-7.151, 5.974, 6.198], [4.81, 5.974, 6.198], [0.428, 8.524, 6.139], [3.418, 3.344, 6.139], [-2.562, 3.344, 6.139], [1.93, 5.77, 6.181], [-4.051, 5.77, 6.181], [7.91, 5.77, 6.181], [0.435, 6.758, 6.677], [-5.546, 6.758, 6.677], [-2.556, 1.579, 6.677], [2.968, 8.63, 7.92], [5.958, 3.451, 7.92], [-0.022, 3.451, 7.92], [0.164, 6.842, 8.526], [-5.816, 6.842, 8.526], [-2.826, 1.663, 8.526], [-4.536, 4.311, 8.654], [7.426, 4.311, 8.654], [1.445, 4.311, 8.654], [3.017, 6.925, 8.591], [-2.964, 6.925, 8.591], [0.027, 1.746, 8.591], [-7.46, 4.321, 8.583], [4.501, 4.321, 8.583], [-1.48, 4.321, 8.583], [-2.99, 5.179, 9.154], [0.0, 0.0, 9.154], [2.99, 5.179, 9.154], [-0.036, 6.89, 10.371], [2.93, 1.734, 10.367], [-3.016, 1.741, 10.371], [-3.036, 5.177, 10.961], [8.945, 5.139, 10.974], [3.001, 5.189, 10.971], [1.48, 7.757, 11.011], [-4.528, 7.779, 11.017], [-1.515, 2.606, 11.041], [-0.048, 5.144, 11.011], [-6.034, 5.166, 11.012], [5.962, 5.164, 10.994], [-1.552, 7.763, 11.005], [1.418, 2.598, 11.007], [4.438, 7.791, 11.007], [-6.021, 3.454, 11.721], [-3.032, 8.631, 11.702], [-0.038, 3.453, 11.766], [-3.173, 5.232, 12.762], [8.916, 5.057, 12.79], [3.011, 5.171, 12.785], [2.654, 8.576, 13.658], [5.714, 3.439, 13.651], [0.395, 3.464, 13.665], [-1.692, 6.064, 13.424], [1.4, 0.781, 13.461], [4.532, 6.001, 13.36], [0.032, 8.496, 13.374], [2.948, 3.444, 13.436], [-3.143, 3.525, 13.4], [1.484, 5.968, 13.437], [-4.603, 6.193, 13.35], [7.427, 5.931, 13.392], [-0.09, 6.761, 13.939], [2.858, 1.72, 14.096], [5.999, 6.956, 13.846], [-0.648, 13.811, 15.794], [6.13, 9.92, 15.727], [-2.841, 12.498, 15.774], [3.868, 11.157, 15.779], [3.911, 8.628, 15.72], [3.841, 16.377, 15.768], [1.537, 12.543, 15.693], [1.626, 9.81, 15.672], [10.702, 12.523, 15.684], [1.634, 15.03, 15.67], [-0.566, 11.209, 15.741], [8.311, 13.84, 15.763], [8.394, 11.189, 15.758], [6.16, 15.073, 15.7], [6.114, 12.472, 15.676], [4.015, 13.863, 15.714], [0.148, 15.098, 17.756], [6.884, 11.21, 17.726], [-2.121, 13.786, 17.76], [4.627, 12.491, 17.741], [4.626, 9.916, 17.742], [-4.343, 12.496, 17.754], [2.41, 13.788, 17.711], [2.357, 11.208, 17.722], [2.391, 8.616, 17.743], [2.36, 16.371, 17.723], [0.15, 12.501, 17.754], [0.152, 9.906, 17.736], [9.13, 12.509, 17.732], [-2.096, 11.197, 17.74], [6.861, 13.785, 17.747], [4.633, 15.1, 17.751], [9.858, 11.204, 19.761], [7.615, 12.499, 19.761], [7.615, 9.909, 19.761], [5.372, 13.793, 19.761], [5.372, 11.204, 19.761], [5.372, 8.614, 19.761], [3.129, 15.088, 19.761], [3.129, 12.499, 19.761], [3.129, 9.909, 19.761], [3.129, 7.319, 19.761], [0.887, 13.793, 19.761], [0.887, 11.204, 19.761], [0.887, 8.614, 19.761], [-1.356, 12.499, 19.761], [-1.356, 9.909, 19.761], [-3.599, 11.204, 19.761], [-0.608, 13.793, 21.817], [6.12, 9.909, 21.817], [-2.851, 12.499, 21.817], [3.877, 11.204, 21.817], [3.877, 8.614, 21.817], [3.877, 16.383, 21.817], [1.634, 12.499, 21.817], [1.634, 9.909, 21.817], [10.605, 12.499, 21.817], [1.634, 15.088, 21.817], [-0.608, 11.204, 21.817], [8.362, 13.793, 21.817], [8.362, 11.204, 21.817], [6.12, 15.088, 21.817], [6.12, 12.499, 21.817], [3.877, 13.793, 21.817]]}, "structure_relaxed_by_DFT": {"cell_angstrom": [[8.971, 5.179, 0.0], [-8.971, 5.179, 0.0], [0.0, 0.0, 27.317]], "elements": ["O", "O", "O", "Cu", "Cu", "Cu", "Cu", "Cu", "Cu", "Cu", "Cu", "Cu", "Cu", "Cu", "Cu", "O", "O", "O", "O", "O", "O", "Cu", "Cu", "Cu", "Cu", "Cu", "Cu", "Cu", "Cu", "Cu", "Cu", "Cu", "Cu", "O", "O", "O", "O", "O", "O", "Cu", "Cu", "Cu", "Cu", "Cu", "Cu", "Cu", "Cu", "Cu", "Cu", "Cu", "Cu", "O", "O", "O", "O", "O", "O", "Cu", "Cu", "Cu", "Cu", "Cu", "Cu", "Cu", "Cu", "Cu", "Cu", "Cu", "Cu", "O", "O", "O", "Cu", "Cu", "Cu", "Cu", "Cu", "Cu", "Cu", "Cu", "Cu", "Cu", "Cu", "Cu", "Cu", "Cu", "Cu", "Cu", "Cu", "Cu", "Cu", "Cu", "Cu", "Cu", "Cu", "Cu", "Cu", "Cu", "Cu", "Cu", "Cu", "Cu", "Cu", "Cu", "Cu", "Cu", "Cu", "Cu", "Cu", "Cu", "Cu", "Cu", "Cu", "Cu", "Cu", "Cu", "Cu", "Cu", "Cu", "Cu", "Cu", "Cu", "Cu", "Cu", "Cu", "Cu", "Cu", "Cu", "Cu", "Cu", "Cu", "Cu", "Cu", "Cu", "Cu", "Cu"], "positions_angstrom": [[-2.546, 5.028, 5.5], [-8.527, 5.028, 5.5], [3.434, 5.028, 5.5], [-4.913, 3.242, 6.388], [-1.922, 8.421, 6.388], [1.068, 3.242, 6.388], [-1.171, 5.974, 6.198], [-7.151, 5.974, 6.198], [4.81, 5.974, 6.198], [0.428, 8.524, 6.139], [3.418, 3.344, 6.139], [-2.562, 3.344, 6.139], [1.93, 5.77, 6.181], [-4.051, 5.77, 6.181], [7.91, 5.77, 6.181], [0.435, 6.758, 6.677], [-5.546, 6.758, 6.677], [-2.556, 1.579, 6.677], [2.968, 8.63, 7.92], [5.958, 3.451, 7.92], [-0.022, 3.451, 7.92], [0.164, 6.842, 8.526], [-5.816, 6.842, 8.526], [-2.826, 1.663, 8.526], [-4.536, 4.311, 8.654], [7.426, 4.311, 8.654], [1.445, 4.311, 8.654], [3.017, 6.925, 8.591], [-2.964, 6.925, 8.591], [0.027, 1.746, 8.591], [-7.46, 4.321, 8.583], [4.501, 4.321, 8.583], [-1.48, 4.321, 8.583], [-2.99, 5.179, 9.154], [0.0, 0.0, 9.154], [2.99, 5.179, 9.154], [-0.036, 6.897, 10.372], [2.93, 1.74, 10.37], [-3.016, 1.75, 10.37], [-3.031, 5.178, 10.956], [8.935, 5.151, 10.965], [2.99, 5.191, 10.962], [1.472, 7.766, 11.04], [-4.531, 7.789, 11.032], [-1.51, 2.608, 11.054], [-0.032, 5.154, 11.034], [-6.04, 5.172, 11.026], [5.956, 5.174, 11.007], [-1.554, 7.77, 11.01], [1.424, 2.607, 11.034], [4.434, 7.795, 11.013], [-6.022, 3.459, 11.745], [-3.032, 8.638, 11.721], [-0.038, 3.46, 11.794], [-3.17, 5.225, 12.751], [8.899, 5.066, 12.771], [2.984, 5.171, 12.767], [2.629, 8.578, 13.676], [5.662, 3.444, 13.67], [0.387, 3.452, 13.697], [-1.716, 6.085, 13.433], [1.383, 0.781, 13.449], [4.506, 6.0, 13.337], [0.016, 8.513, 13.367], [2.934, 3.448, 13.427], [-3.155, 3.533, 13.426], [1.464, 5.981, 13.415], [-4.601, 6.188, 13.328], [7.417, 5.944, 13.38], [-0.107, 6.778, 13.915], [2.851, 1.709, 14.045], [5.974, 6.949, 13.807], [-0.654, 13.802, 15.793], [6.135, 9.926, 15.706], [-2.842, 12.508, 15.749], [3.893, 11.16, 15.763], [3.915, 8.63, 15.708], [3.846, 16.378, 15.75], [1.546, 12.539, 15.677], [1.629, 9.818, 15.662], [10.694, 12.52, 15.671], [1.634, 15.029, 15.646], [-0.561, 11.215, 15.717], [8.318, 13.843, 15.758], [8.397, 11.167, 15.746], [6.164, 15.085, 15.684], [6.122, 12.476, 15.664], [4.009, 13.867, 15.697], [0.155, 15.096, 17.731], [6.884, 11.214, 17.7], [-2.122, 13.79, 17.732], [4.629, 12.492, 17.712], [4.634, 9.913, 17.72], [-4.34, 12.498, 17.723], [2.424, 13.786, 17.682], [2.362, 11.21, 17.686], [2.396, 8.614, 17.714], [2.362, 16.365, 17.695], [0.154, 12.5, 17.73], [0.159, 9.912, 17.709], [9.134, 12.507, 17.696], [-2.091, 11.2, 17.705], [6.863, 13.783, 17.721], [4.643, 15.107, 17.726], [9.864, 11.204, 19.708], [7.622, 12.499, 19.708], [7.622, 9.91, 19.708], [5.379, 13.794, 19.708], [5.379, 11.204, 19.708], [5.379, 8.615, 19.708], [3.136, 15.089, 19.708], [3.136, 12.499, 19.708], [3.136, 9.91, 19.708], [3.136, 7.32, 19.708], [0.894, 13.794, 19.708], [0.894, 11.204, 19.708], [0.894, 8.615, 19.708], [-1.349, 12.499, 19.708], [-1.349, 9.91, 19.708], [-3.592, 11.204, 19.708], [-0.602, 13.794, 21.764], [6.127, 9.91, 21.764], [-2.844, 12.499, 21.764], [3.884, 11.204, 21.764], [3.884, 8.615, 21.764], [3.884, 16.384, 21.764], [1.641, 12.499, 21.764], [1.641, 9.91, 21.764], [10.612, 12.499, 21.764], [1.641, 15.089, 21.764], [-0.602, 11.204, 21.764], [8.369, 13.794, 21.764], [8.369, 11.204, 21.764], [6.127, 15.089, 21.764], [6.127, 12.499, 21.764], [3.884, 13.794, 21.764]]}, "run_times": ["search of a film's placings with PET-MAD (136 atoms): 162 s on 16 vCPUs (AMD EPYC).", "r²SCAN+rVV10 relaxation of a slab, 5 runs (64 to 136 atoms): 93 to 1,250 s each on 16 vCPUs (AMD EPYC, Intel Xeon).", "r²SCAN+rVV10 levels of a slab (136 atoms): 130 s on 16 vCPUs (AMD EPYC)."]}